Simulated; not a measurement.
{"formula": "Rb4Sm3BiS8", "space_group": "R-3m", "property": "effective masses", "method": {"name": "r²SCAN+rVV10 without spin–orbit coupling or phonons, as the bare bands' conductivity masses, averaged over each edge's carriers at 300 K", "program": "Our DFT code and BoltzTraP2 26.3.1", "known_error": "Without spin–orbit coupling, masses in compounds of Tl, Pb, Bi, Po or At can be far off, and in our tests on two lead chalcogenides were about four times the measured ones or more."}, "notes": ["A carrier's mass is the harmonic mean over directions.", "The distance to the next band is the least at one k-point, among the states within 0.1 eV of the edge.", "Spin–orbit coupling on its heavy atoms can change the masses markedly.", "Real 4f levels, which are left out, can lie within the gap, and then take the place of a band edge.", "The calculated cell is nearly 4 copies of a smaller one. That folds the bands, so the next band can be the same one, brought from another wavevector.", "The remaining notes are on the crystal's structure and ground state.", "Sm is calculated as trivalent, with its 4f electrons held in the core, so their moment and levels are left out. Its PAW file is pslibrary's, regenerated with an added f projector that was set by agreement with VASP.", "Sm's empty 4f level may really lie below the conduction band, and narrow the gap.", "Without spin–orbit coupling, the gap in r²SCAN+rVV10 of a compound of Pb, Bi or Po can be far wider than the real one, as it is in PbTe and Bi₂Te₃."], "values": {"electron_mass_mₑ": 0.67, "electron_masses_by_direction_mₑ": {"in the ab plane": 0.63, "along c": 0.76}, "electron_density_of_states_mass_mₑ": 1.1, "effective_density_of_conduction_states_at_300_K_per_cm3": 2.8e+19, "distance_to_the_next_conduction_band_eV": 0.0, "hole_mass_mₑ": 1.6, "hole_masses_by_direction_mₑ": {"in the ab plane": 1.1, "along c": 9.7}, "hole_density_of_states_mass_mₑ": 6.6, "effective_density_of_valence_states_at_300_K_per_cm3": 4.3e+20, "distance_to_the_next_valence_band_eV": 0.3}, "structure": {"cell": {"a": 8.272, "c": 22.853}, "sites": [["Rb", "3a", 0, 0, 0], ["Rb", "9e", 0.5, 0, 0], ["Sm", "9d", 0.5, 0, 0.5], ["Bi", "3b", 0, 0, 0.5], ["S", "6c", 0, 0, 0.2325], ["S", "18h", 0.1655, 0.8345, 0.1003]], "relaxed_in": "r²SCAN+rVV10", "starting_structure": "a calculated one from the Alexandria database"}, "ground_state": {"method": "r²SCAN+rVV10", "program": "our DFT code", "energy_above_hull_meV_per_atom": 0, "magnetic_order_without_4f_moments": "none"}, "notes_on_the_results": {"notes": ["Two bands meet at the conduction bottom, to within 5 meV."]}, "run_times": {"this_property": ["Our DFT code, r²SCAN+rVV10 single point with band energies, 5 runs (16 atoms, 25 k-points): from 9 s (bands at 19 k-points) to 32 s (bands at 260 k-points) on 16 vCPUs, summing to 1.7 min.", "Our DFT code, r²SCAN+rVV10 single point with band energies, 2 runs (16 atoms, 25 k-points): 18 s (bands at 1 k-point) and 21 s (bands at 14 k-points) on 4 vCPUs (Intel Xeon).", "BoltzTraP2, band interpolation and Boltzmann transport (16 atoms, 7 bands, 390 irreducible k-points): 8 s on 4 vCPUs (Intel Xeon).", "Together these used 30 vCPU-minutes."]}}